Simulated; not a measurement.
{"formula": "Cs2LiVCl6", "space_group": "P-3m1", "property": "relaxed structure and formation energy", "method": {"name": "r²SCAN+U+rVV10 (U = 1 eV on V)", "program": "dft", "known_error": "On oxides and halides with a U in our tests, it missed measured formation enthalpies by 0.03 eV per atom and volumes by 2% on average. Its competing phases and elements may have used any of our builds. Put on one zero, their energies agreed within 0.13 meV per atom in nine of ten, but about one magnetic run in fifty ended in another state."}, "notes": ["A learned potential took the relaxation's first steps, and DFT finished it. No distortion of lower symmetry was looked for, except any that an order of spins or orbitals brings, so the crystal may be unstable against one.", "The hull is built from a list of measured and predicted phases of these elements, in the same method. Most of those were relaxed by a learned potential and then loosely by DFT, which in a few left the potential's cell as it was.", "The energies of the metals with a U, and of O₂, F₂ and Cl₂, each have a shift that is fitted to measured formation enthalpies.", "The formation energy is relative to bcc Cs, bcc Li, V's fitted energy and Cl₂'s fitted energy.", "Our list of phases has no other structure of this formula, so none was compared.", "Its gap is called direct or indirect in the zone of the magnetic cell, which is twice as large as the crystal's primitive cell and folds its bands.", "In our tests on five chlorides and bromides, the gap in r²SCAN with a U was up to 1.5 eV too narrow.", "r²SCAN+U+rVV10 can choose the wrong magnetic order, or give one to a crystal that really has none."], "caution": "Some of these results are doubtful; see the notes after them.", "values": {"formation_energy_eV_per_atom": -2.024, "energy_above_hull_meV_per_atom": 0, "band_gap_eV": 1.68, "gap_is_direct": true, "least_direct_gap_eV": 1.68, "density_g_per_cm3": 3.37, "volume_Å3_per_atom": 26.42, "magnetic_order": "antiferromagnetic", "kind_of_order_is_decided_in_this_method": true, "net_moment_μB_per_formula_unit": 0.0, "dimensions_of_bonding": 3, "is_polar": false, "nearest_neighbours_Å": {"V–Cl": 2.4, "Li–Cl": 2.51, "Cs–Cl": 3.57}, "neighbours": {"Cs": "12 Cl (6 at 3.57, 3 at 3.66 and 3 at 3.75 Å) [CsCl₁₂ anticuboctahedron]", "Li": "6 Cl at 2.51 Å [LiCl₆ octahedron, angles 84 to 96°]", "V": "6 Cl at 2.40 Å [VCl₆ octahedron]", "Cl": "1 V at 2.40 Å, 1 Li at 2.51 Å and 4 Cs (2 at 3.57, 1 at 3.66 and 1 at 3.75 Å)"}, "shortest_distances_of_other_pairs_Å": {"Li–V": 3.0}, "lowest_mixture_of_other_formulas": [{"formula": "Cs3V2Cl9", "space_group": "P6_3/mmc", "share_of_atoms": 0.467, "formation_energy_eV_per_atom": -1.935, "structure_is_from": "the Materials Project"}, {"formula": "Cs3VCl6", "space_group": "C2/c", "share_of_atoms": 0.333, "formation_energy_eV_per_atom": -2.041, "structure_is_by_analogy": true}, {"formula": "LiCl", "space_group": "Fm-3m", "share_of_atoms": 0.2, "formation_energy_eV_per_atom": -2.07, "structure_is_from": "the Materials Project"}], "energy_above_that_mixture_meV_per_atom": -27}, "structure": {"cell": {"a": 7.132, "c": 5.997}, "sites": [["Cs", "2d", "1/3", "2/3", 0.2432], ["Li", "1a", 0, 0, 0], ["V", "1b", 0, 0, 0.5], ["Cl", "6i", 0.157, 0.843, 0.7346]], "relaxed_in": "r²SCAN+U+rVV10 (U = 1 eV on V)", "before_relaxation": {"source": "a calculated one, made by putting other elements into a structure from the Materials Project or the Crystallography Open Database and relaxing it with the learned potential PET-OMat", "space_group": "P-3m1", "cell": {"a": 7.372, "c": 6.134}, "sites": [["Cs", "2d", "1/3", "2/3", 0.2547], ["Li", "1a", 0, 0, 0], ["V", "1b", 0, 0, 0.5], ["Cl", "6i", 0.1521, 0.8479, 0.7314]]}}, "notes_on_the_results": {"notes": ["The lowest orders that were compared lie within 1 meV per magnetic atom of each other, so in this method the crystal would order only below about 10 K, if at all, unless other pairs of spins couple more strongly.", "Through its 6 Cl, Li shares faces with 2 V. Through its 6 Cl, V shares faces with 2 Li. That count leaves out Cs.", "Occupations of the d shells' natural orbitals, out of 1 for each spin, with U = 1 eV on V: V, majority 0.99 × 2, 0.29, 0.28, 0.13 and minority 0.24, 0.23, 0.09, 0.07 × 2.", "The electrons with a U may settle in several states, and this is the lowest that a search found in this cell. The orbitals with a U have less symmetry than the starting structure, and the atoms were free to follow."]}, "run_times": {"relaxation_and_ground_state": ["r²SCAN+U+rVV10 single point (10 atoms, 48 k-points, spin-polarised): 28 s on 4 vCPUs (AMD EPYC).", "r²SCAN+U+rVV10 search for the lowest filling of the orbitals, 3 runs (spin-polarised, light settings): from 24 s (20 atoms, 8 k-points) to 2.2 min (10 atoms, 12 k-points) on 4 vCPUs (AMD EPYC), summing to 4.0 min.", "r²SCAN+U+rVV10 single point, 11 runs (10 atoms): from 8 s (32 k-points, light settings) to 34 s (48 k-points, spin-polarised) on 4 vCPUs (AMD EPYC), summing to 3.2 min.", "r²SCAN+U+rVV10 single point, 5 runs (20 atoms, spin-polarised, light settings): from 5 s (12 k-points) to 10 s (24 k-points) on 16 vCPUs (AMD EPYC), summing to 38 s.", "r²SCAN+U+rVV10 relaxation, 6 runs (spin-polarised): from 10 s (10 atoms, 32 k-points, 3 steps) to 49 s (20 atoms, 90 k-points, 2 steps) on 16 vCPUs (AMD EPYC), summing to 1.8 min.", "r²SCAN+U+rVV10 single point with band energies, 2 runs (20 atoms, 90 k-points, spin-polarised): 43 s (bands at 68 k-points) and 44 s (bands at 91 k-points) on 16 vCPUs (AMD EPYC).", "Together these used 93 vCPU-minutes."]}}